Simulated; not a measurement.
{"material": "amorphous Si₉₁Al₉ oxynitride with 9% N", "family": "silicate glasses and oxynitrides", "design": {"base": "Si", "second": "Al", "second_percent": 9, "third": null, "third_percent": 0, "fourth": null, "fourth_percent": 0, "nitrogen": 9}, "nominal_atomic_percent": {"Al": 3.14, "N": 5.87, "O": 59.3, "Si": 31.7}, "method": "One cell of this glass, which learned potentials quenched from the melt and DFT then relaxed. One cell's values scatter about the glass's. Springs kept the hot anions from pairing. So fast a quench leaves more disorder than a real glass has, and the composition may really crystallise or unmix. VASP then calculated the cells in r²SCAN+rVV10 at one k-point, without spin. A cell counts as relaxed if no force is over 0.15 eV/Å. A learned potential proposes how the ions follow a strain or a field, and directions in which it slides are pinned. That can leave one cell's modulus a fifth too high. The moduli are Voigt's averages, an upper bound. Neighbours are counted within 1.32 times the cation's usual distance to its three nearest anions, and their means are over the cations. The mean bond length averages each kind of bond's median. The formation energy is from the elements' crystals and molecules, whose runs had their own cutoff and k-meshes, with no correction. The electrons' responses are plain r²SCAN's. The spectrum is of independent electrons on a finer mesh, with the empty bands raised by HSE06's shift. Tauc's line is fitted where α is 30,000 to 200,000 per cm, and no gap is given where it ends well below the cells' lowest transitions. The index is at 633 nm, from ε∞ in a finite field, with that spectrum's dispersion.", "check_against_measurements": {"summary": "Against measurements on dense films and bulk glasses of oxides and oxynitrides, this method's mean error, and its root-mean-square error in a change, were: density 1% low and 5% (45 cases); Young's modulus 18% low and 21% (29 cases); index 1% high and 3% (34 cases); dielectric constant κ 3% low and 37% (76 cases); Tauc gap 13% low and 23% (31 cases, and 1 with no value). Over amorphous materials of all sorts, they were 1% high and 2% for 50 bond lengths, and 1% high and 13% for 53 coordination numbers. No formation energy or thermal conductivity was compared.", "properties": {"density": {"bar": "met", "least_change_taken_as_resolved": "12%"}, "Young's modulus": {"bar": "missed, with an error in a change of 21% (23% among films), against a bar of 11% and 64% for predicting no change", "least_change_taken_as_resolved": "26%"}, "refractive index": {"bar": "missed, with an error in a change of 4.1% among films, against a bar of 3.5% and 19% for predicting no change", "least_change_taken_as_resolved": "7%"}, "dielectric constant κ": {"bar": "missed, with an error in a change of 37% (45% among films), against a bar of 15% and 90% for predicting no change", "least_change_taken_as_resolved": "57%"}, "Tauc gap": {"bar": "missed, with an error in a change of 23%, against a bar of 9% and 39% for predicting no change", "least_change_taken_as_resolved": "26%"}, "mean bond length": {"bar": "missed, with an error in a change of 2.7% among films, against a bar of 2% and 22% for predicting no change", "least_change_taken_as_resolved": "4%"}, "mean coordination number": {"bar": "missed, with an error in a change of 13% (15% among films), against a bar of 10% and 69% for predicting no change", "least_change_taken_as_resolved": "17%"}}}, "atoms_in_the_cell": {"Al": 3, "N": 5, "O": 59, "Si": 31}, "density_g_per_cm3": 2.513, "youngs_modulus_gpa": 96.628, "mean_coordination": 4.0, "mean_bond_length_angstrom": 1.645, "formation_energy_ev_per_atom": -2.79, "static_dielectric_constant": 4.872, "refractive_index": 1.556, "tauc_gap_ev": 6.615, "bulk_modulus_gpa": 69.994, "shear_modulus_gpa": 38.045, "electronic_dielectric_constant": 2.391, "hse06_gap_between_levels_at_gamma_ev": 4.433, "failures": [], "structure_from_the_learned_potential": {"cubic_cell_side_angstrom": 10.913, "positions_angstrom": {"Al": [[8.371, 2.647, 0.444], [8.119, 8.118, 9.556], [3.835, 1.536, 7.198]], "N": [[4.222, 5.541, 6.532], [8.661, 7.207, 5.986], [2.879, 3.844, 10.778], [7.656, 8.401, 3.69], [6.716, 9.341, 6.23]], "O": [[10.275, 2.785, 0.795], [1.856, 4.541, 5.32], [4.922, 7.791, 0.145], [5.029, 7.753, 8.393], [1.679, 1.858, 1.263], [1.105, 5.026, 9.066], [10.516, 6.951, 8.04], [9.521, 4.64, 8.566], [0.045, 0.138, 7.962], [4.501, 10.118, 10.011], [5.112, 4.554, 4.136], [3.547, 5.861, 9.123], [3.77, 2.881, 5.499], [0.59, 8.475, 1.126], [4.278, 10.812, 6.758], [5.28, 2.199, 7.958], [1.706, 5.885, 3.016], [9.712, 10.054, 3.899], [6.116, 5.266, 8.435], [10.62, 2.652, 7.269], [2.159, 1.414, 7.475], [7.922, 2.757, 7.509], [1.201, 10.369, 2.937], [2.853, 3.743, 7.845], [10.405, 1.507, 3.12], [5.325, 1.88, 3.457], [3.821, 6.866, 4.281], [2.72, 8.295, 2.53], [10.747, 6.077, 4.839], [7.671, 3.757, 10.262], [9.03, 10.76, 6.32], [6.21, 6.775, 5.275], [0.519, 0.373, 5.311], [3.992, 6.073, 1.804], [4.094, 1.536, 0.497], [7.278, 0.224, 3.342], [0.702, 2.028, 9.625], [3.371, 3.211, 2.607], [10.87, 8.917, 6.409], [7.269, 0.324, 8.215], [9.198, 7.232, 1.723], [10.484, 6.472, 10.541], [6.795, 9.11, 9.788], [8.361, 0.942, 10.838], [9.439, 8.938, 10.512], [2.658, 10.206, 0.803], [5.754, 5.25, 0.056], [6.566, 6.718, 1.963], [8.4, 3.067, 2.193], [8.716, 8.845, 7.986], [6.451, 1.055, 5.942], [10.756, 0.171, 0.391], [8.622, 9.879, 1.625], [7.884, 6.464, 9.861], [8.344, 5.781, 3.725], [5.027, 10.327, 4.309], [9.08, 4.426, 5.949], [5.199, 10.579, 1.737], [10.862, 4.006, 3.291]], "Si": [[9.971, 2.923, 2.494], [7.254, 7.996, 5.312], [10.615, 5.722, 9.097], [8.282, 9.896, 3.191], [4.382, 3.114, 3.874], [5.302, 6.465, 0.976], [6.929, 5.131, 9.859], [7.937, 7.003, 2.72], [3.107, 4.24, 6.338], [3.071, 2.731, 1.011], [2.633, 4.535, 9.354], [6.708, 1.691, 7.45], [5.538, 10.574, 5.824], [4.758, 6.132, 8.111], [4.128, 10.842, 0.515], [0.48, 1.673, 0.245], [5.255, 8.689, 9.749], [1.768, 9.359, 1.823], [3.043, 6.776, 2.88], [0.879, 5.071, 4.121], [9.783, 7.908, 7.018], [7.864, 10.122, 7.228], [4.887, 5.924, 5.018], [9.293, 3.592, 7.336], [0.046, 0.156, 3.777], [5.673, 0.329, 3.136], [0.717, 1.625, 8.065], [9.175, 5.807, 5.12], [10.21, 7.728, 0.583], [10.628, 10.521, 6.482], [9.219, 10.564, 0.321]]}}, "structure_relaxed_by_dft": {"cubic_cell_side_angstrom": 10.91, "positions_angstrom": {"Al": [[8.363, 2.651, 0.444], [8.125, 8.122, 9.542], [3.831, 1.552, 7.179]], "N": [[4.22, 5.534, 6.537], [8.663, 7.207, 5.987], [2.849, 3.855, 10.808], [7.648, 8.394, 3.688], [6.712, 9.336, 6.238]], "O": [[10.266, 2.79, 0.8], [1.862, 4.521, 5.319], [4.938, 7.797, 0.136], [5.014, 7.759, 8.381], [1.67, 1.841, 1.279], [1.118, 5.031, 9.046], [10.523, 6.952, 8.035], [9.524, 4.645, 8.566], [0.029, 0.147, 7.96], [4.504, 10.127, 9.996], [5.103, 4.536, 4.154], [3.566, 5.848, 9.136], [3.768, 2.861, 5.521], [0.575, 8.491, 1.142], [4.276, 10.823, 6.755], [5.275, 2.205, 7.953], [1.713, 5.87, 3.02], [9.726, 10.031, 3.875], [6.136, 5.286, 8.415], [10.62, 2.658, 7.263], [2.159, 1.415, 7.485], [7.921, 2.761, 7.508], [1.218, 10.391, 2.934], [2.866, 3.735, 7.862], [10.376, 1.503, 3.117], [5.321, 1.867, 3.467], [3.826, 6.852, 4.278], [2.708, 8.289, 2.541], [10.755, 6.074, 4.847], [7.68, 3.763, 10.25], [9.024, 10.76, 6.304], [6.22, 6.757, 5.269], [0.514, 0.386, 5.305], [3.994, 6.077, 1.796], [4.079, 1.541, 0.504], [7.289, 0.225, 3.347], [0.688, 2.032, 9.627], [3.355, 3.194, 2.633], [10.875, 8.922, 6.405], [7.278, 0.331, 8.216], [9.191, 7.221, 1.714], [10.498, 6.477, 10.537], [6.798, 9.114, 9.763], [8.352, 0.951, 10.833], [9.439, 8.935, 10.504], [2.668, 10.189, 0.797], [5.751, 5.25, 0.039], [6.567, 6.707, 1.956], [8.379, 3.074, 2.189], [8.72, 8.849, 7.98], [6.454, 1.051, 5.944], [10.744, 0.174, 0.399], [8.599, 9.863, 1.609], [7.892, 6.471, 9.868], [8.349, 5.775, 3.724], [5.037, 10.313, 4.302], [9.081, 4.426, 5.947], [5.211, 10.581, 1.724], [10.854, 3.997, 3.299]], "Si": [[9.952, 2.924, 2.499], [7.252, 7.991, 5.315], [10.626, 5.724, 9.092], [8.283, 9.883, 3.183], [4.378, 3.096, 3.889], [5.303, 6.464, 0.966], [6.937, 5.136, 9.849], [7.933, 6.997, 2.719], [3.104, 4.236, 6.352], [3.053, 2.731, 1.029], [2.637, 4.529, 9.372], [6.707, 1.696, 7.451], [5.535, 10.568, 5.823], [4.759, 6.133, 8.106], [4.13, 10.842, 0.508], [0.475, 1.677, 0.252], [5.254, 8.697, 9.733], [1.77, 9.363, 1.828], [3.044, 6.77, 2.879], [0.88, 5.061, 4.123], [9.789, 7.91, 7.014], [7.862, 10.125, 7.224], [4.89, 5.916, 5.026], [9.29, 3.597, 7.335], [0.045, 0.159, 3.769], [5.683, 0.32, 3.132], [0.712, 1.63, 8.066], [9.176, 5.809, 5.121], [10.208, 7.731, 0.584], [10.624, 10.525, 6.475], [9.208, 10.563, 0.318]]}}, "run_times": ["melt and quench on the learned potential PET-MAD-S 1.6 (with VASP's single points, to correct its pressure), 6 runs (98 to 103 atoms): 6,279 to 7,571 s each on 4 vCPUs (AMD EPYC).", "r²SCAN+rVV10 relaxation in VASP, 6 runs (98 to 103 atoms): 372 to 1,783 s each on 16 vCPUs (AMD EPYC).", "r²SCAN response to a field in VASP, 4 runs (98 to 103 atoms): 1,293 to 1,716 s each on 16 vCPUs (AMD EPYC).", "r²SCAN response to a field in VASP (again, by damped steps, as the Born charges had missed their sum rule), 4 runs (98 to 103 atoms): 1,289 to 2,107 s each on 16 vCPUs (AMD EPYC).", "r²SCAN+rVV10 force constants in VASP, 4 runs (98 to 103 atoms): 431 to 864 s each on 16 vCPUs (AMD EPYC).", "r²SCAN+rVV10 elastic constants in VASP, 6 runs (98 to 103 atoms): 842 to 1,275 s each on 16 vCPUs (AMD EPYC, Intel Xeon).", "HSE06 levels in VASP, 4 runs (98 to 103 atoms): 111 to 199 s each on 16 vCPUs (AMD EPYC).", "r²SCAN optical spectrum in VASP, 4 runs (98 to 103 atoms): 530 to 693 s each on 16 vCPUs (AMD EPYC, Intel Xeon)."]}